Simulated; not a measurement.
{"formula": "Sr2MgAu4Al3", "space_group": "P-4m2", "property": "surface energy and work function", "of": {"face": "(0 0 1)", "terminations": ["Sr, with Al at 1.28 Å beneath it as cut", "Au, with MgAl at 1.42 Å beneath it as cut"]}, "method": {"name": "r²SCAN on a slab", "program": "dft", "known_error": "In our r²SCAN tests, work functions were 0.2 eV too low on average and up to 0.7 (37 faces of 16 crystals), and five elements' mean surface energies within 21% of measurement; compounds' are untested."}, "notes": ["The surface stress is rough: in our test on one face of a metal, it went from 0.8 to 1.9 N/m with the mesh and the thickness.", "The cut breaks 19.2 Sr–Au (3.47 Å), 9.6 Sr–Al (3.54 Å), 9.6 Sr–Mg (3.54 Å) and 4.8 Au–Al (2.56 Å) bonds per nm², for the two new faces together.", "The slab's two sides differ, so its energy and stress are their means, and any pair of numbers is in the order of the terminations.", "The slab is bare and stoichiometric. A learned potential (PET-OMat) chose its cut and starting positions, from which r²SCAN relaxed it, with its middle held. A reconstruction may have been missed, and no other thickness was tried.", "The values leave out spin–orbit coupling."], "structure": {"cell": {"a": 4.567, "c": 10.482}, "sites": [["Sr", "2g", 0, 0.5, 0.2577], ["Mg", "1a", 0, 0, 0], ["Au", "1c", 0.5, 0.5, 0.5], ["Au", "1d", 0, 0, 0.5], ["Au", "2g", 0, 0.5, 0.8645], ["Al", "1b", 0.5, 0.5, 0], ["Al", "2g", 0, 0.5, 0.6205]], "relaxed_in": "r²SCAN", "starting_structure": "a calculated one from the Alexandria database", "slab": {"atoms": 10, "thickness_A": 10.5, "surface_cell": {"a": 4.57, "b": 4.57, "gamma": 90.0}}}, "values": {"mean_surface_energy_J_per_m2": 1.04, "work_function_eV": [1.96, 4.42], "mean_tensile_surface_stress_averaged_over_directions_N_per_m": -0.1, "outer_atoms_move_out_from_slab_middle_A": [{"Sr": -0.19}, {"Au": -0.18}]}, "ground_state": {"method": "r²SCAN", "program": "dft", "energy_above_hull_meV_per_atom": 12, "magnetic_order": "none"}, "notes_on_the_results": {"notes": ["Another cut of this face gives 1.02 J/m², as the mean of its two sides."]}, "run_times": {"this_property": ["The learned potential PET-OMat, first guess at the structure, which DFT may not use (10 atoms): 8 s on 4 vCPUs (Intel Xeon).", "The learned potential PET-OMat, screening and relaxations of candidate slabs, 3 runs (at most 112 atoms): from 44 s (1 face) to 4.1 min (13 faces) on 16 vCPUs (AMD EPYC), summing to 5.6 min.", "r²SCAN relaxation in a fixed cell, 4 runs (cell with vacuum): from 17 s (10 atoms, 64 k-points, 4 steps) to 76 s (40 atoms, 18 k-points, 5 steps) on 16 vCPUs (AMD EPYC), summing to 2.7 min.", "r²SCAN single point, 5 runs: from 13 s (10 atoms, 1,008 k-points) to 87 s (40 atoms, 45 k-points, cell with vacuum) on 16 vCPUs, summing to 4.0 min.", "r²SCAN single point, 2 runs (10 atoms, 144 k-points, cell with vacuum): 60 to 62 s each on 4 vCPUs (Intel Xeon).", "Together these used 3.4 vCPU-hours.", "These runs were for 4 cuts of its faces together."]}}